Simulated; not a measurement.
{"formula": "In3AlAs4", "space_group": "P-43m", "property": "a dopant's or impurity's charge states, levels and formation energy", "of": {"defect": "Cl on As's site"}, "series": ["Guests on As's site in In3AlAs4 (P-43m)", "Cl on As's site in different crystals"], "results": {"r²SCAN+rVV10": {"method": {"name": "r²SCAN+rVV10 supercell at one k-point, searched from several starting structures in PBEsol, corrected for its size, and set against HSE06's band edges, with the energies of the states that are stable or nearly so from a larger supercell of 96 atoms at four k-points", "program": "VASP 6.6.1 for the supercells and the alignment of the band edges, and our DFT code for the host's permittivities, gap in HSE06 and competing phases, with our own scripts for the search, the relaxations and the size correction", "known_error": "As it's run here, against 16 measured levels of s and p elements on a site (12 in Si or Ge), this method was 0.09 eV off on average, or 7% of the gap (34% at worst), where guessing mid-gap is 31% off. That passed our mark. It gave no value for 2 more. The tests of the method as it's run here weren't blind: the calculation, and our rules for which values count, were refined after results on those cases had been seen, though nothing was fitted to them. Formation energies were checked only for 8 interstitial 3d metals in Si, and were 0.43 eV (16%) from measured ones on average, and mostly too low.", "formation_energies": "They are VASP's, all lowered by 0.06 eV, which is our DFT code's difference from it on single points at a charge of +2, each with its own elements. That is because VASP's PAW files here are lighter."}, "values": {"host_band_gap_in_HSE06_eV": 1.04, "stable_charges": [2, 0], "transition_levels": [{"charges": "+2/0", "above_valence_band_eV": 0.86, "below_conduction_band_eV": 0.18}], "formation_energy_with_fermi_level_at_valence_band_top_eV": {"+2": 0.15, "0": 1.87, "-1": 3.62}, "formation_energy_with_fermi_level_in_mid_gap_eV": 1.19, "growth_for_these_energies": {"favours_the_defect": "most", "chemical_potentials_from_elements_at_0_K_eV": {"Cl": -2.31, "As": -0.72}, "in_equilibrium_with": ["the phases into which the crystal would decompose, in its place", "elemental In", "solid InAs from the Materials Project", "solid AlAs from the Materials Project", "solid AlCl₃ from the Materials Project"]}}, "bader_charges": {"method": "Bader's partition of r²SCAN+rVV10's density in our DFT code, on VASP's structures and spins, in units of e. They are usually much smaller than formal charges.", "by_the_cell's_charge": {"+2": {"guest": -0.81, "atom_that_it_replaces": -1.15, "nearest_neighbours": [{"element": "In", "count": 3, "mean_charge": 0.89, "in_the_perfect_crystal": 0.84}, {"element": "Al", "count": 1, "mean_charge": 2.13, "in_the_perfect_crystal": 2.08}]}, "0": {"guest": -0.87, "atom_that_it_replaces": -1.15, "nearest_neighbours": [{"element": "In", "count": 1, "mean_charge": 0.89, "in_the_perfect_crystal": 0.84}, {"element": "Al", "count": 1, "mean_charge": 2.15, "in_the_perfect_crystal": 2.08}]}}}, "second_code": {"method": "Our DFT code repeated the stable states in r²SCAN+rVV10 as single points on VASP's structures and spins, with its own PAW files and its own energies of the elements. It then searched each for a lower electronic state, with the spin free and the atoms held. The structures, the band edges, any change in a larger supercell and any hydrogen-like estimate are taken from the first calculation, so those aren't checked.", "levels_above_valence_band": {"(+2/0)": {"VASP_eV": 0.86, "dft_eV": 0.87, "difference_as_percent_of_the_gap": 1.5}}, "formation_energy_from_the_elements_in_mid_gap": {"VASP_eV": -0.34, "dft_eV": -0.39, "difference_as_percent": -16.6}, "search_by_charge": {"+2": "It found no state more than 0.05 eV lower.", "0": "It found no state more than 0.05 eV lower."}}, "g0w0": {"method": "Our DFT code ran G₀W₀ from r²SCAN, without spin–orbit coupling, on the host's own cell, with a k-mesh of 3×3×3, and on the defect's closed shells, with the supercell's 48 sites and one k-point. A closed shell's quasiparticle gives the level with the atoms held, and our own code corrects that for the cell's size, taking its charge as a point. VASP's energy of the relaxation that follows is added where an electron leaves, and subtracted where one arrives. A level that takes several electrons at once is the mean of its steps. These levels weren't converged in the cell's size or checked against measurements, and a d or f level can depend strongly on the functional from which G₀W₀ starts.", "host's_gap_eV": 1.07, "levels": {"(+2/0)": {"r²SCAN+rVV10's_level_as_percent_of_HSE06's_gap": 83, "G₀W₀'s_level_above_its_valence_band_eV": 0.9, "as_percent_of_its_gap": 84, "steps": [{"from_charge": 2, "to_charge": 1, "G₀W₀'s_level_with_the_atoms_held_eV": 1.63, "r²SCAN+rVV10's_relaxation_energy_eV": 0.3, "change_in_a_larger_supercell_eV": -0.03}, {"from_charge": 0, "to_charge": 1, "G₀W₀'s_level_with_the_atoms_held_eV": -0.07, "r²SCAN+rVV10's_relaxation_energy_eV": 0.54, "change_in_a_larger_supercell_eV": 0.04}]}}}}, "HSE06": {"method": {"name": "HSE06 supercell at one k-point, with the atoms relaxed from where r²SCAN+rVV10 left them after a search in PBEsol, and corrected for its size, with r²SCAN+rVV10's changes of energy in a larger supercell of 96 atoms at four k-points", "program": "Our DFT code, after the semilocal runs in VASP 6.6.1, with our own scripts for the search, the relaxations and the size correction", "known_error": "As it's run here, against 18 measured levels of s and p elements on a site (13 in Si or Ge), this method was 0.08 eV off on average, or 9% of the gap (36% at worst), and mostly too high, where guessing mid-gap is 32% off. That passed our mark. The tests of the method as it's run here weren't blind: the calculation, and our rules for which values count, were refined after results on those cases had been seen, though nothing was fitted to them."}, "values": {"host_band_gap_eV": 1.04, "stable_charges": [2, 0], "further_charges_may_be_stable": true, "transition_levels": [{"charges": "+2/0", "above_valence_band_eV": 0.96, "below_conduction_band_eV": 0.08}]}}, "DD-RSH-CAM": {"method": {"name": "DD-RSH-CAM supercell at one k-point, with the atoms relaxed from where r²SCAN+rVV10 left them after a search in PBEsol, and corrected for its size, with r²SCAN+rVV10's changes of energy in a larger supercell of 96 atoms at four k-points", "program": "Our DFT code, after the semilocal runs in VASP 6.6.1, with our own scripts for the search, the relaxations and the size correction", "known_error": "As it's run here, against 16 measured levels of s and p elements on a site (13 in Si or Ge), this method was 0.10 eV off on average, or 10% of the gap (42% at worst), and mostly too high, where guessing mid-gap is 31% off. That passed our mark. It gave no value for 2 more. The tests of the method as it's run here weren't blind: the calculation, and our rules for which values count, were refined after results on those cases had been seen, though nothing was fitted to them."}, "values": {"host_band_gap_eV": 1.15, "stable_charges": [2, 0], "transition_levels": [{"charges": "+2/0", "above_valence_band_eV": 0.94, "below_conduction_band_eV": 0.21}]}}}, "agreement": "The functionals r²SCAN+rVV10, HSE06 and DD-RSH-CAM agree that this defect can turn positive (a donor level), and that it is stable at a charge of +2 and 0. A level counts here however deep it is, and needn't dope the crystal. Further charges may be stable in HSE06. The one level that can be compared is (+2/0): r²SCAN+rVV10, HSE06 and DD-RSH-CAM put it 83%, 92% and 82% of the way up their gaps, and differ by 10% of the gap. These results aren't independent: the hybrids start from r²SCAN+rVV10's structures and spins, or from each other's, and try no other charge, and r²SCAN+rVV10 takes HSE06's band edges.", "formation_energy_from_the_elements_in_mid_gap": {"about": "The guest comes from its element at 0 K, and any atom that it replaces returns to its own, so no compound limits their chemical potentials. The Fermi level is in the middle of HSE06's gap, and each method has its own lowest charge there. The elements have r²SCAN's structures and magnetic orders in each method, but for weak moments and moves worth under 0.05 eV, and any change that r²SCAN found in a larger supercell is added in each. Unless it's noted otherwise, the r²SCAN and rev-vdW-DF2 values are VASP's, shifted by our DFT code's difference from it on single points in r²SCAN. The HSE06 value comes from the same code and supercells as its levels, with no dispersion forces. The rev-vdW-DF2 value comes from single points in VASP on r²SCAN's structures and spins, at each charge within 0.5 eV of the lowest in r²SCAN. HSE06's and rev-vdW-DF2's formation energies haven't been checked against measurements.", "r²SCAN+rVV10": {"program": "VASP, shifted towards our DFT code", "charge": 2, "energy_eV": -0.39}, "HSE06": {"program": "our DFT code", "charge": 2, "energy_eV": -0.22, "by_charge_with_fermi_level_at_valence_band_top_eV": {"+2": -1.26, "0": 0.65}}, "rev-vdW-DF2": {"program": "VASP, shifted towards our DFT code", "charge": 2, "energy_eV": -0.49}, "agreement": {"on_the_sign": "they agree", "spread_eV": 0.27, "spread_as_percent_of_the_mean_size": 74}}, "explaining_quantities": {"about": "These are for the first supercell, and the charges that came out stable, except those whose energy is only an estimate. Each functional relaxes from the last one's structure, and stops once it's predicted to gain under 8 meV more (16 in r²SCAN, after its first step), so distances may be a few hundredths of an Å off its own minimum, or still the last one's. One k-point can split bonds that should be equal, by as much as 6% for a soft centre in a narrow gap, and so a splitting of that size doesn't show a real distortion. A guest's move off its site may be false too. Orbitals are Kohn–Sham ones at the supercell's one k-point, which misses the band edges, and count from that functional's own valence-band top with no correction for the cell's charge, so they aren't transition levels. The nearest atoms needn't all be bonded.", "host_band_edges_on_r²SCAN+rVV10's_structure_with_the_mean_potentials_aligned": {"r²SCAN+rVV10": {"valence_band_top_eV": 0.0, "conduction_band_bottom_eV": 0.74}, "HSE06": {"valence_band_top_eV": -0.17, "conduction_band_bottom_eV": 0.87}}, "host_static_permittivity_in_r²SCAN_principal_values": [13.6, 13.6, 13.6], "r²SCAN+rVV10": {"moments_and_shares": "within VASP's atomic spheres", "nearest_atoms_of_the_replaced_atom_Å": {"Al": [2.48], "In": [2.62, 2.62, 2.62]}, "by_charge": {"+2": {"no_atom_moved_in_this_functional": true, "nearest_atoms_Å": {"Al": [2.39], "In": [2.99, 2.99, 3.01]}, "guest_off_its_site_Å": 0.17, "largest_move_of_a_host_atom_Å": 0.32, "the_cell's_moment_μB": 0, "highest_filled_orbital": {"eV": -0.58, "percent_on_the_guest": 0}, "lowest_empty_orbital": {"eV": 1.6, "percent_on_the_guest": 6}}, "0": {"nearest_atoms_Å": {"Al": [2.24], "In": [2.76, 3.17, 3.18]}, "guest_off_its_site_Å": 1.06, "largest_move_of_a_host_atom_Å": 0.67, "the_cell's_moment_μB": 0, "highest_filled_orbital": {"eV": -0.05, "percent_on_the_guest": 7}, "lowest_empty_orbital": {"eV": 1.71, "percent_on_the_guest": 2}}}}, "HSE06": {"moments_and_shares": "Hirshfeld's and Voronoi's, in our DFT code", "nearest_atoms_of_the_replaced_atom_Å": {"Al": [2.48], "In": [2.62, 2.62, 2.62]}, "by_charge": {"+2": {"nearest_atoms_Å": {"Al": [2.4], "In": [3.02, 3.03, 3.04]}, "guest_off_its_site_Å": 0.19, "largest_move_of_a_host_atom_Å": 0.34, "the_cell's_moment_μB": 0, "highest_filled_orbital": {"eV": -0.63, "percent_on_the_guest": 0}, "lowest_empty_orbital": {"eV": 1.98, "percent_on_the_guest": 8}}, "0": {"nearest_atoms_Å": {"Al": [2.23], "In": [2.76, 3.19, 3.19]}, "guest_off_its_site_Å": 1.06, "largest_move_of_a_host_atom_Å": 0.67, "the_cell's_moment_μB": 0, "highest_filled_orbital": {"eV": -0.06, "percent_on_the_guest": 6}, "lowest_empty_orbital": {"eV": 2.09, "percent_on_the_guest": 3}}}}, "DD-RSH-CAM": {"moments_and_shares": "Hirshfeld's and Voronoi's, in our DFT code", "nearest_atoms_of_the_replaced_atom_Å": {"Al": [2.48], "In": [2.62, 2.62, 2.62]}, "by_charge": {"+2": {"nearest_atoms_Å": {"Al": [2.39], "In": [3.0, 3.01, 3.02]}, "guest_off_its_site_Å": 0.19, "largest_move_of_a_host_atom_Å": 0.32, "the_cell's_moment_μB": 0, "highest_filled_orbital": {"eV": -0.62, "percent_on_the_guest": 0}, "lowest_empty_orbital": {"eV": 1.99, "percent_on_the_guest": 8}}, "0": {"nearest_atoms_Å": {"Al": [2.23], "In": [2.76, 3.18, 3.18]}, "guest_off_its_site_Å": 1.06, "largest_move_of_a_host_atom_Å": 0.66, "the_cell's_moment_μB": 0, "highest_filled_orbital": {"eV": -0.04, "percent_on_the_guest": 6}, "lowest_empty_orbital": {"eV": 2.17, "percent_on_the_guest": 3}}}}}, "structure": {"host": {"relaxed_in": "r²SCAN+rVV10", "relaxed_by": "our DFT code", "cell": {"a": 5.973}, "sites": [["In", "3c", 0, 0.5, 0.5], ["Al", "1a", 0, 0, 0], ["As", "4e", 0.2392, 0.2392, 0.2392]], "starting_structure": "an ordered model of a disordered alloy, made by putting other elements into a structure from the Materials Project or the Crystallography Open Database and relaxing it with the learned potential PET-OMat"}, "defect_in_r²SCAN+rVV10": {"supercell_vectors_Å": [[-5.973, -5.973, 5.973], [-5.973, 5.973, 5.973], [-5.973, 0.0, -11.945]], "the_16_nearest_atoms_from_the_guest_by_charge_Å": {"+2": [["Al", -1.38, -1.39, -1.37], ["In", -1.52, 1.8, 1.83], ["In", 1.84, 1.8, -1.52], ["In", 1.84, -1.53, 1.82], ["As", -2.76, 0.09, -2.76], ["As", 0.11, -2.77, -2.75], ["As", -2.76, -2.77, 0.12], ["As", 0.04, 3.17, -2.77], ["As", -2.78, 3.18, 0.04], ["As", -2.78, 0.02, 3.21], ["As", 0.06, -2.79, 3.21], ["As", 3.22, 0.02, -2.79], ["As", 3.23, -2.8, 0.03], ["As", 0.15, 3.2, 3.23], ["As", 3.25, 3.2, 0.14], ["As", 3.25, 0.12, 3.22]], "0": [["Al", -0.79, -1.49, -1.47], ["In", -0.7, 1.89, 1.89], ["In", 2.79, 1.22, -0.86], ["In", 2.8, -0.88, 1.23], ["As", -1.97, 0.09, -2.89], ["As", -1.99, -2.91, 0.12], ["As", -1.93, 0.06, 3.23], ["As", -1.95, 3.25, 0.08], ["As", 0.98, -2.71, -2.71], ["In", -3.44, 1.57, -1.32], ["As", 1.21, -2.51, 2.9], ["As", 1.15, 2.95, -2.48], ["In", -3.48, -1.49, 1.76], ["In", -0.34, -4.24, 1.65], ["In", -0.37, 1.69, -4.22], ["As", 1.21, 3.17, 3.12]]}}}, "notes": {"on all the methods": ["Charges from +2 to −4 were calculated, in a supercell of 48 atoms whose images lie 10.3 Å apart. There, at one mean-value k-point, away from Γ, VASP relaxed 66 defect structures with PBEsol, and then, with r²SCAN+rVV10, the best at each charge that the defect held. A relaxation stops, often at its first step in the second functional, once it is predicted to gain under 4 meV more in the first or 8 meV in the second (16 after its first step), and that gain is counted. One that runs out of steps may have up to 50 meV left. The size correction (after Kumagai and Oba) uses a static permittivity of 13.6. Of the structures in PBEsol, 28 began from random distortions, at charges of +2, +1 and 0. Where PBEsol left other forms near the best there, the lowest few were relaxed in r²SCAN+rVV10 too. Last, nine in PBEsol began from the best structure of a nearby charge. That stage found no clearly lower state that is counted.", "Only the nearest neighbours are listed, so longer bonds may be left out.", "Every value leaves out spin–orbit coupling, which in r²SCAN+rVV10 narrows the host's gap by 0.10 eV (14%).", "The host was relaxed with its symmetry kept. On a coarser k-mesh that both codes took, VASP's gap with the supercell's PAW files differs from our DFT code's in HSE06 by −0.013 eV (−1.3%), and in DD-RSH-CAM by −0.074 eV (−6.4%). The conduction-band bottom is set by our DFT code's gap, so depths below it from VASP's cells would change by as much against VASP's own.", "DD-RSH-CAM's share of exact exchange comes from the electronic permittivity in r²SCAN, and wasn't made self-consistent. Fitted to the screening in the random-phase approximation on r²SCAN's bands, its inverse range is 1.17 Å⁻¹.", "The search can still miss a lower structure. In 91 settled defects of a random sample, twelve further random starting structures at each charge that they held lowered the least energy at some Fermi level by over 0.1 eV in 11, in r²SCAN's first supercell. The median of those falls was 0.4 eV (17% of the gap), and the largest 1.9 eV. Counting unstable charges too, 27 of 424 states fell by over 0.1 eV. This record's values include no such further random structures.", "To scale any error here, 0.1 eV is 9.6% of this crystal's gap in HSE06. The tests and other runs of ours that the methods' notes cite mostly used earlier builds of the programs."], "on r²SCAN+rVV10": ["Aligned by the mean electrostatic potential, HSE06's valence-band top lies 0.17 eV below r²SCAN+rVV10's, and its conduction-band bottom 0.13 eV above r²SCAN+rVV10's, whose gap is 0.74 eV with the supercell's settings. Unless it is said below, a deep level stays put while those edges move, so its depth changes by that edge's shift.", "With r²SCAN+rVV10, VASP also relaxed the states that are stable or nearly so in a larger supercell, of 96 atoms whose images lie 14.6 Å apart, and corrected them likewise. That changed their energies by −0.07 eV at +2, −0.10 eV at +1 and −0.06 eV at 0. In that cell they and the perfect crystal were last relaxed with four k-points in place of one, which by itself changed their energies by up to 0.06 eV. The results include those changes, while the structures are the first cell's. Any other charge takes the change of the nearest one that was repeated. Counting from the valence-band top, the first cell alone gave (+2/0) at 0.85 eV.", "The level (+2/0) takes more than one electron at once (negative U), and there the charge +1 lies 0.16 eV higher by a hydrogen-like estimate.", "At a charge of +2, it has 1 Al at 2.39 Å and 3 In at 3.00 Å, where As had 1 Al at 2.47 Å and 3 In at 2.63 Å. At a charge of 0, it has 1 Al at 2.24 Å and 1 In at 2.76 Å, where As had 1 Al at 2.47 Å and 3 In at 2.63 Å (of which 2 In are now 3.17 Å away), and lies 1.1 Å off the site.", "These energies put the crystal 8 meV per atom above its competing phases of other formulas, which is within the functional's error, so it is taken as level with them, which narrows the chemical potentials' range or fixes them.", "With the Fermi level at the valence-band top, the formation energy is 5.00 eV at a charge of −2, 7.40 eV at −3 and 9.63 eV at −4. By these runs those charges are never stable, and in a larger cell the defect may not keep them.", "Cl₂ is taken as no richer than at 1000 K and 1 bar, and all else is at 0 K.", "The chemical potentials rest on energies at 0 K in r²SCAN+rVV10, by our DFT code, of the elements, the host and any competing phases, each relaxed within its symmetry and searched for lower magnetic states in small cells. Those phases were picked from lists of known and predicted crystals by earlier calculations and learned potentials' estimates, so one may have been missed. Unmeasured cells that seem to be only the host with a little of the guest weren't counted."], "on HSE06": ["Our DFT code then relaxed the perfect cell and seven of the defect's structures in HSE06, on the same lattice but without dispersion forces. The perfect cell's atoms hardly moved. The valence-band top and the gap of 1.04 eV are HSE06's by our DFT code for the crystal's own cell, whose atoms were relaxed likewise, but on a k-mesh and with its symmetry kept. That hardly changed the gap.", "At each structure's end our DFT code searched for a lower electronic state, with the net spin free. The atoms were held in that search, so it can miss a state that is lower only once they have moved. For the states that count it found none more than 0.03 eV lower.", "With r²SCAN+rVV10, VASP also relaxed the states that are stable or nearly so in a larger supercell, of 96 atoms whose images lie 14.6 Å apart, and corrected them likewise. That changed their energies by −0.07 eV at +2, −0.10 eV at +1 and −0.06 eV at 0. In that cell they and the perfect crystal were last relaxed with four k-points in place of one, which by itself changed their energies by up to 0.06 eV. HSE06 wasn't run in that cell, and its energies at those charges are given the same changes. Any other charge takes the change of the nearest one that was repeated.", "As the Fermi level rises through the gap, the defect's charge goes from +2 to 0. (+2/0) lies 0.96 eV above the valence-band top and 0.08 eV below the conduction-band bottom. It takes more than one electron at once, but there the charge +1 lies 0.06 eV higher by a hydrogen-like estimate, so near that a negative U isn't shown. No negative state was found to be stable in the gap.", "Counting from the valence-band top, the study from r²SCAN+rVV10's energies, in the same gap, has (+2/0) at 0.86 eV.", "At a charge of +2, it has 1 Al at 2.40 Å and 3 In at 3.03 Å, where As had 1 Al at 2.47 Å and 3 In at 2.63 Å. At a charge of 0, it has 1 Al at 2.23 Å and 1 In at 2.76 Å, where As had 1 Al at 2.47 Å and 3 In at 2.63 Å (of which 2 In are now 3.19 Å away), and lies 1.1 Å off the site.", "The defect's own relaxation in HSE06 gained 0.01 eV at +2, 0.02 eV at +1, 0.01 eV at 0, 0.01 eV at −1, 0.01 eV at −2, 0.01 eV at −3 and 0.01 eV at −4."], "on DD-RSH-CAM": ["Our DFT code then relaxed the perfect cell and seven of the defect's structures in DD-RSH-CAM, on the same lattice but without dispersion forces. The perfect cell's atoms hardly moved. The valence-band top and the gap of 1.15 eV are DD-RSH-CAM's by our DFT code for the crystal's own cell, whose atoms were relaxed likewise, but on a k-mesh and with its symmetry kept. That hardly changed the gap. DD-RSH-CAM's share of exact exchange falls from 100% at short range to 9% at long range, which is the inverse of the crystal's electronic permittivity, and is half way between at 0.4 Å.", "At each structure's end our DFT code searched for a lower electronic state, with the net spin free. The atoms were held in that search, so it can miss a state that is lower only once they have moved. For the states that count it found none more than 0.03 eV lower.", "With r²SCAN+rVV10, VASP also relaxed the states that are stable or nearly so in a larger supercell, of 96 atoms whose images lie 14.6 Å apart, and corrected them likewise. That changed their energies by −0.07 eV at +2, −0.10 eV at +1 and −0.06 eV at 0. In that cell they and the perfect crystal were last relaxed with four k-points in place of one, which by itself changed their energies by up to 0.06 eV. DD-RSH-CAM wasn't run in that cell, and its energies at those charges are given the same changes. Any other charge takes the change of the nearest one that was repeated.", "As the Fermi level rises through the gap, the defect's charge goes from +2 to 0. (+2/0) lies 0.94 eV above the valence-band top and 0.21 eV below the conduction-band bottom. It takes more than one electron at once (negative U), and there the charge +1 lies 0.19 eV higher by a hydrogen-like estimate. No negative state was found to be stable in the gap.", "Counting from the valence-band top, the study from r²SCAN+rVV10's energies, in HSE06's gap of 1.0 eV, has (+2/0) at 0.86 eV. That puts (+2/0) 0.18 eV below HSE06's conduction-band bottom.", "At a charge of +2, it has 1 Al at 2.39 Å and 3 In at 3.01 Å, where As had 1 Al at 2.47 Å and 3 In at 2.63 Å. At a charge of 0, it has 1 Al at 2.23 Å and 1 In at 2.76 Å, where As had 1 Al at 2.47 Å and 3 In at 2.63 Å (of which 2 In are now 3.18 Å away), and lies 1.1 Å off the site.", "The defect's own relaxation in DD-RSH-CAM gained 0.01 eV at +2, 0.00 eV at +1, 0.01 eV at 0, 0.01 eV at −1, 0.01 eV at −2, 0.01 eV at −3 and 0.01 eV at −4."]}, "run_times": ["HSE06 single point, with a search for lower states, in our DFT code (48 atoms): 263 s on 8 vCPUs (AMD EPYC).", "HSE06 relaxation, with a search for lower states, in our DFT code, 8 runs (48 atoms): 142 to 932 s each on 8 vCPUs (AMD EPYC, Intel Xeon).", "HSE06 band edges of the host in our DFT code, 2 runs (8 atoms): 15 to 27 s each on 16 vCPUs (Intel Xeon).", "HSE06 relaxation of the host's own cell in our DFT code (8 atoms): 22 s on 8 vCPUs (Intel Xeon).", "DD-RSH-CAM single point, with a search for lower states, in our DFT code (48 atoms): 393 s on 8 vCPUs (Intel Xeon).", "DD-RSH-CAM relaxation, with a search for lower states, in our DFT code, 8 runs (48 atoms): 282 to 2,088 s each on 8 vCPUs (Intel Xeon).", "DD-RSH-CAM band edges of the host in our DFT code, 2 runs (8 atoms): 15 to 18 s each on 16 vCPUs (AMD EPYC).", "DD-RSH-CAM relaxation of the host's own cell in our DFT code (8 atoms): 57 s on 8 vCPUs (Intel Xeon).", "HSE06 single point of a reference in our DFT code, 2 runs (2 atoms): 5 to 54 s each on 8 vCPUs (AMD EPYC).", "r²SCAN+rVV10 single point, with a search for lower states, in our DFT code, 3 runs (48 atoms): 31 to 65 s each on 8 vCPUs (AMD EPYC, Intel Xeon).", "r²SCAN+rVV10 single point of a reference in our DFT code, 2 runs (2 atoms): 3 to 8 s each on 8 vCPUs (AMD EPYC, Intel Xeon).", "G₀W₀ of the host in our DFT code (8 atoms): 101 s on 16 vCPUs (Intel Xeon).", "G₀W₀ of a doped supercell in our DFT code, 2 runs (48 atoms): 375 to 393 s each on 16 vCPUs (Intel Xeon)."]}